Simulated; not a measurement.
{"title": "The resistivity that dilute Ge adds to NiSi", "method": "Plane-wave PAW DFT in our DFT code, at 570 eV with a Fermi–Dirac smearing of 0.1 eV. In a small cell of 64 sites, r²SCAN relaxed each defect from one or more shaken starts with no symmetry, and the lowest end was searched for lower electronic and magnetic states in each functional but LAK, which is run without spin, and only where r²SCAN finds no moment. A moment that gains under 0.01 eV is dropped. That form, and up to two within 0.2 eV of it, were then relaxed with their symmetry held in a large cell of 192 sites at the crystal's own lattice, which chose between them. The resistivity is that of a lone defect in the infinite metal, to all orders in the large cell's self-consistent potential (on 3×3×3 k-points), and is averaged over its equivalent sites and orientations. One at.% is one defect for each 100 of the crystal's atoms. PBEsol, RPBE and LAK take the same structure, scaled to their own volume of the crystal. It's the cold, dilute limit, with no phonons, clusters or Kondo effect, and with no spin–orbit coupling unless that is named.", "our tests": "In our r²SCAN tests on about ten symmetric defects in six good metals, a denser mesh or a smearing of 0.04 eV changed the resistivity by at most 2%, and a cell of half the size by at most 4% (or 5% for one very weak scatterer). On 28 impurities' places, about twice as many fresh starts of the same kinds found nothing lower by more than about 0.01 eV, but other kinds of start often did. The functionals' spread is no bound on the error. Where H, B, C, N, O, F, P, S, Cl or Ar stands for a host atom, it was also searched from farther off that site. That found a lower form or pair at about one site in five, as their records say. Other guests had that search only in a few roomy hosts. About 600 of the searched sites also had a wider search in VASP, which led to a still lower form or pair at about 4% of them, so some of the rest probably have one too.", "lab check": "This method passed its lab check on elemental metals. The main method differed from the measured residual resistivities of 67 solutes and vacancies, in 12 elemental metals, by 30% on average, where our limit for passing is 35%. The 6 vacancies were off by a factor of 1.6 on average (5 too high), and the 12 solutes in cobalt by a factor of 1.6 on average (11 too low). The worst was a magnetic solute, too low by a factor of 4.9 in r²SCAN, but within a quarter in three other functionals. The main method differed from 6 less certain values, among them Ru's only two, by a factor of 2.3 on average. We found no measurement for Rh, Ir or a compound.", "host": {"formula": "NiSi", "structure": "MnP type", "space group": "Pnma (62)", "a, b and c in r²SCAN, Å": [5.112, 3.343, 5.573]}, "defects": [{"defect": "Ge on the Ni site", "the added resistivity in the dilute limit, in µΩ·cm per at.%, as a mean over directions": {"r²SCAN": 19.5, "PBEsol": 19.1, "RPBE": 19.5, "LAK": 20.1}, "the methods' range, as % of their mean": 5, "that resistivity along each axis, in r²SCAN": {"a": 13.4, "b": 20.4, "c": 24.7}, "that resistivity from the small cell, in r²SCAN": {"relaxed": 21.0, "with the host's atoms left on their sites": 26.4}, "the relaxed defect, in r²SCAN": {"nearest atoms' distances from it, Å (and those of their sites in the perfect crystal)": ["2 Si at 2.44 (2.27)", "1 Si at 2.44 (2.28)", "1 Ni at 2.57 (2.65)", "2 Si at 2.57 (2.42)", "1 Si at 2.59 (2.32)", "1 Ni at 2.60 (2.61)", "2 Ni at 2.75 (2.73)"], "largest move of a host atom, Å": 0.26, "distance from the site's middle, Å": 0.06, "swelling of the crystal at a fixed number of sites, Å³, from the stress": 9.8, "Bader charge, e": -0.18, "host atoms' median Bader charges, e": {"Ni": -0.52, "Si": 0.52}}, "search": {"starts": 1}, "doubts": ["Some of these results are doubtful; see the notes after them."], "notes_on_the_results": {"doubts": ["In r²SCAN it lies 0.2 eV above two separate defects, Ge on the Si site and Si on the Ni site, so it's probably only metastable against parting into those."]}}, {"defect": "Ge on the Si site", "the added resistivity in the dilute limit, in µΩ·cm per at.%, as a mean over directions": {"r²SCAN": 0.307, "PBEsol": 0.31, "RPBE": 0.317, "LAK": 0.278}, "the methods' range, as % of their mean": 13, "that resistivity along each axis, in r²SCAN": {"a": 0.319, "b": 0.312, "c": 0.29}, "that resistivity from the small cell, in r²SCAN": {"relaxed": 0.305, "with the host's atoms left on their sites": 0.09}, "the relaxed defect, in r²SCAN": {"nearest atoms' distances from it, Å (and those of their sites in the perfect crystal)": ["1 Ni at 2.31 (2.27)", "2 Ni at 2.35 (2.30)", "2 Ni at 2.42 (2.37)", "1 Ni at 2.42 (2.39)", "2 Si at 2.69 (2.67)"], "largest move of a host atom, Å": 0.05, "swelling of the crystal at a fixed number of sites, Å³, from the stress": 2.7, "Bader charge, e": 0.2, "host atoms' median Bader charges, e": {"Ni": -0.52, "Si": 0.52}}, "search": {"starts": 1}}], "where it sits": {"about": "Each place's energy over the lowest one's, in eV, with any host atom that it replaces returned to the crystal. Vibrations are left out, and this doesn't say how much dissolves. The energies depend on the host's chemical potentials, and are given at the two outer bounds, where one of its own point defects costs nothing. A compound that forms a second phase first can stop an eV or more short of either. A functional is left out if those defects lack it, or if in it they would form by themselves. A place that is lowest at both bounds is lowest at any composition, and otherwise these don't settle it.", "at the bound that is rich in Ni": {"on the Ni site": {"r²SCAN": 4.39, "PBEsol": 4.28, "RPBE": 3.89}, "on the Si site": {"r²SCAN": 0.0, "PBEsol": 0.0, "RPBE": 0.0}}, "at the bound that is rich in Si": {"on the Ni site": {"r²SCAN": 0.18, "PBEsol": 0.15, "RPBE": 0.14}, "on the Si site": {"r²SCAN": 0.0, "PBEsol": 0.0, "RPBE": 0.0}}, "halfway between those": {"on the Ni site": {"r²SCAN": 2.29, "PBEsol": 2.21, "RPBE": 2.01}, "on the Si site": {"r²SCAN": 0.0, "PBEsol": 0.0, "RPBE": 0.0}}}, "series": ["The resistivity of Ge in place of an atom in conductors for wiring", "The resistivity of foreign atoms on the Ni site of NiSi", "The resistivity of foreign atoms on the Si site of NiSi"], "structures, in r²SCAN": {"crystal": {"primitive vectors, Å": [[0.0, -3.3428, 0.0], [-5.1118, 0.0, 0.0], [0.0, 0.0, -5.5733]], "atoms, Å": ["Ni -5.0729 -2.5071 -1.7332", "Ni -2.5949 -0.8357 -4.5198", "Ni -0.039 -0.8357 -3.8401", "Ni -2.517 -2.5071 -1.0535", "Si -4.1978 -2.5071 -5.1098", "Si -3.47 -0.8357 -2.3232", "Si -0.914 -0.8357 -0.4635", "Si -1.6419 -2.5071 -3.2501"], "supercell, in primitive vectors": [[-3, 2, 0], [-3, -2, 0], [3, 0, 2]]}, "Ge on the Ni site": {"place in the crystal, Å": [-5.073, -2.507, -1.733], "nearest atoms, from there": ["Ge -0.021 0 0.052", "Si -1.793 0 -1.632", "Si -0.973 1.82 1.371", "Si -0.973 -1.82 1.371", "Si 1.685 -1.796 -0.645", "Si 1.685 1.796 -0.645", "Ni 2.478 0 0.657", "Si 0.976 0 2.44", "Ni -2.549 0 0.659", "Ni -0.069 1.683 -2.119", "Ni -0.069 -1.683 -2.119", "Ni 0.015 -3.384 -0.002", "Ni 0.015 3.384 -0.002", "Si 0.87 0 -3.404", "Si 3.414 0 -1.51", "Ni -0.083 -1.705 3.501", "Ni -0.083 1.705 3.501", "Si -3.505 1.678 -0.583", "Si -3.505 -1.678 -0.583", "Si -1.671 3.361 -1.509", "Si -1.671 -3.361 -1.509", "Ni 2.472 -1.671 -2.799", "Ni 2.472 1.671 -2.799", "Ni 2.487 1.705 2.786", "Ni 2.487 -1.705 2.786", "Si 0.888 3.373 2.205", "Si 0.888 -3.373 2.205"]}, "Ge on the Si site": {"place in the crystal, Å": [-4.198, -2.507, -5.11], "nearest atoms, from there": ["Ge 0.018 0 0.023", "Ni 1.712 0 -1.552", "Ni -0.976 1.714 1.293", "Ni -0.976 -1.714 1.293", "Ni -0.892 0 -2.223", "Ni 1.629 -1.71 0.604", "Ni 1.629 1.71 0.604", "Si -1.847 -1.682 -0.935", "Si -1.847 1.682 -0.935", "Si 2.559 0 1.857", "Si -2.558 0 1.865", "Si 0.725 -1.678 2.79", "Si 0.725 1.678 2.79", "Si 0.727 1.668 -2.796", "Si 0.727 -1.668 -2.796", "Si -0.002 -3.346 -0.004", "Si -0.002 3.346 -0.004", "Ni -0.877 0 3.378", "Ni -3.433 0 -1.518", "Si 3.292 1.675 -0.93", "Si 3.292 -1.675 -0.93", "Ni -3.514 1.671 0.593", "Ni -3.514 -1.671 0.593", "Ni 1.682 3.339 -1.518", "Ni 1.682 -3.339 -1.518", "Ni -0.875 3.34 -2.199", "Ni -0.875 -3.34 -2.199"]}}, "run_times": ["r²SCAN relaxation of the perfect crystal in our DFT code (8 atoms): 19 s on 8 vCPUs (AMD EPYC).", "r²SCAN relaxations from several starts, without symmetry, in our DFT code, 2 runs (64 atoms): 513 to 526 s each on 16 vCPUs (AMD EPYC).", "r²SCAN search for lower electronic states in our DFT code, 2 runs (64 atoms): 349 to 410 s each on 16 vCPUs (AMD EPYC).", "PBEsol stresses of the perfect crystal, for its volume, in our DFT code (8 atoms): 35 s on 8 vCPUs (AMD EPYC).", "PBEsol search for lower electronic states in our DFT code, 2 runs (64 atoms): 187 to 204 s each on 16 vCPUs (AMD EPYC).", "RPBE stresses of the perfect crystal, for its volume, in our DFT code (8 atoms): 35 s on 8 vCPUs (AMD EPYC).", "RPBE search for lower electronic states in our DFT code, 2 runs (64 atoms): 143 to 244 s each on 16 vCPUs (AMD EPYC).", "r²SCAN relaxation in our DFT code, 2 runs (192 atoms): 336 to 401 s each on 16 vCPUs (AMD EPYC).", "r²SCAN residual resistivity in our DFT code, 6 runs (64 to 192 atoms): 156 to 563 s each on 16 vCPUs (AMD EPYC).", "PBEsol residual resistivity in our DFT code, 2 runs (192 atoms): 262 to 337 s each on 16 vCPUs (AMD EPYC).", "RPBE residual resistivity in our DFT code, 2 runs (192 atoms): 277 to 330 s each on 16 vCPUs (AMD EPYC).", "LAK stresses of the perfect crystal, for its volume, in our DFT code (8 atoms): 39 s on 8 vCPUs (AMD EPYC).", "LAK residual resistivity in our DFT code, 2 runs (192 atoms): 304 to 402 s each on 16 vCPUs (AMD EPYC).", "r²SCAN single point on the perfect supercell in our DFT code, 2 runs (64 to 192 atoms): 13 to 29 s each on 16 vCPUs (AMD EPYC).", "PBEsol single point on the perfect supercell in our DFT code (192 atoms): 24 s on 16 vCPUs (AMD EPYC).", "RPBE single point on the perfect supercell in our DFT code (192 atoms): 25 s on 16 vCPUs (AMD EPYC).", "r²SCAN stresses of the perfect crystal, for its volume, in our DFT code (8 atoms): 59 s on 8 vCPUs (AMD EPYC)."]}